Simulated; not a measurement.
{"formula": "Ba2TiGe2O8", "space_group": "P4bm", "property": "Raman spectrum", "method": {"name": "harmonic modes at Γ, from force constants, Born charges and Raman tensors by perturbation theory in r²SCAN, with Placzek's formula for a powder's areas at 532 nm and 300 K, off resonance", "program": "The DFT code, with our own scripts for the modes, their symmetries and their areas", "known_error": "In our tests on 40 insulators, half of 110 measured Raman lines were met within 1.4%, and nine in ten within 7%; the line of largest area was the one that is measured strongest in 8 of 10 crystals (whose spectra we took from memory), and no efficiency was set against a measured one."}, "notes": ["Strongest means of largest area. Widths aren't calculated, and a narrow line may stand taller.", "Only a few kinds of bond are examined in naming a mode's motion, so it may also stretch others.", "The remaining notes are on the crystal's structure and ground state.", "A measured crystal that otherwise matches it is reported with a distortion to a lower symmetry, which the calculated one lacks.", "In a wide-gap oxide of Ti, V, Nb, Ta, Mo or W, the gap in r²SCAN is typically 0 to 15% below the measured edge of absorption, by our tests."], "caution": "Some of these results are doubtful; see the notes after them.", "values": {"lines_allowed_by_symmetry": 47, "strongest_line_cm-1": 226, "strongest_line_percent_of_area": 20, "strongest_line_efficiency_1e-9_per_cm_per_sr": 83, "total_efficiency_1e-9_per_cm_per_sr": 420, "lines": [{"frequency_cm-1": 34, "symmetry": "B1", "area_percent_of_strongest": null, "kinetic_energy_and_motion": "Ba 100%"}, {"frequency_cm-1": 35, "symmetry": "E", "area_percent_of_strongest": null, "kinetic_energy_and_motion": "Ba 59%, O 27%"}, {"frequency_cm-1": 71, "symmetry": "E", "area_percent_of_strongest": 1, "kinetic_energy_and_motion": "Ba 78%"}, {"frequency_cm-1": 89, "symmetry": "B2", "area_percent_of_strongest": "<1", "kinetic_energy_and_motion": "Ba 98%"}, {"frequency_cm-1": 91, "symmetry": "A1", "area_percent_of_strongest": 3, "kinetic_energy_and_motion": "Ba 86%"}, {"frequency_cm-1": 96, "symmetry": "E", "area_percent_of_strongest": 5, "kinetic_energy_and_motion": "O 58%, Ge 18%, Ti 16%"}, {"frequency_cm-1": 108, "symmetry": "E", "area_percent_of_strongest": 3, "kinetic_energy_and_motion": "Ba 77%"}, {"frequency_cm-1": 112, "symmetry": "B2", "area_percent_of_strongest": 6, "kinetic_energy_and_motion": "Ge 56%, O 40%"}, {"frequency_cm-1": 118, "symmetry": "A1", "area_percent_of_strongest": 8, "kinetic_energy_and_motion": "Ba 48%, O 30%"}, {"frequency_cm-1": 132, "symmetry": "E", "area_percent_of_strongest": 6, "kinetic_energy_and_motion": "O 44%, Ge 37%, Ba 17%"}, {"frequency_cm-1": 133, "symmetry": "B1", "area_percent_of_strongest": 10, "kinetic_energy_and_motion": "O 56%, Ge 44%"}, {"frequency_cm-1": 137, "symmetry": "B2", "area_percent_of_strongest": 5, "kinetic_energy_and_motion": "Ba 95%"}, {"frequency_cm-1": 152, "symmetry": "E", "area_percent_of_strongest": 22, "kinetic_energy_and_motion": "O 58%, Ge 37%"}, {"frequency_cm-1": 170, "symmetry": "E", "area_percent_of_strongest": "<1", "kinetic_energy_and_motion": "O 85%"}, {"frequency_cm-1": 171, "symmetry": "E", "area_percent_of_strongest": 7, "kinetic_energy_and_motion": "O 52%, Ge 42%"}, {"frequency_cm-1": 183, "symmetry": "A1", "area_percent_of_strongest": "<1", "kinetic_energy_and_motion": "O 50%, Ge 31%"}, {"frequency_cm-1": 197, "symmetry": "A1", "area_percent_of_strongest": 1, "kinetic_energy_and_motion": "O 65%, Ge 21%"}, {"frequency_cm-1": 216, "symmetry": "B2", "area_percent_of_strongest": 3, "kinetic_energy_and_motion": "O 52%, Ge 47%"}, {"frequency_cm-1": 226, "symmetry": "E", "area_percent_of_strongest": 100, "kinetic_energy_and_motion": "O 88%"}, {"frequency_cm-1": 238, "symmetry": "A1", "area_percent_of_strongest": "<1", "kinetic_energy_and_motion": "O 56%, Ti 24%, Ge 18%"}, {"frequency_cm-1": 253, "symmetry": "E", "area_percent_of_strongest": 7, "kinetic_energy_and_motion": "O 90%"}, {"frequency_cm-1": 277, "symmetry": "B1", "area_percent_of_strongest": 6, "kinetic_energy_and_motion": "O 79%, Ge 21%"}, {"frequency_cm-1": 292, "symmetry": "E", "area_percent_of_strongest": 8, "kinetic_energy_and_motion": "O 77%, Ge 16%"}, {"frequency_cm-1": 307, "symmetry": "E", "area_percent_of_strongest": 8, "kinetic_energy_and_motion": "O 71%, Ti 25%"}, {"frequency_cm-1": 340, "symmetry": "B2", "area_percent_of_strongest": 2, "kinetic_energy_and_motion": "O 78%, Ge 22%"}, {"frequency_cm-1": 342, "symmetry": "B1", "area_percent_of_strongest": 25, "kinetic_energy_and_motion": "O 93%"}, {"frequency_cm-1": 350, "symmetry": "E", "area_percent_of_strongest": 2, "kinetic_energy_and_motion": "O 85%"}, {"frequency_cm-1": 358, "symmetry": "B1", "area_percent_of_strongest": "<1", "kinetic_energy_and_motion": "O 87%"}, {"frequency_cm-1": 363, "symmetry": "A1", "area_percent_of_strongest": 3, "kinetic_energy_and_motion": "O 68%, Ge 32%"}, {"frequency_cm-1": 376, "symmetry": "E", "area_percent_of_strongest": 2, "kinetic_energy_and_motion": "O 72%, Ti 20%"}, {"frequency_cm-1": 381, "symmetry": "B2", "area_percent_of_strongest": "<1", "kinetic_energy_and_motion": "O 93%"}, {"frequency_cm-1": 442, "symmetry": "E", "area_percent_of_strongest": 15, "kinetic_energy_and_motion": "Ti 40%, O 40%, Ge 20%; stretches Ti–O"}, {"frequency_cm-1": 458, "symmetry": "B2", "area_percent_of_strongest": 9, "kinetic_energy_and_motion": "O 85%, Ge 15%"}, {"frequency_cm-1": 468, "symmetry": "A1", "area_percent_of_strongest": 8, "kinetic_energy_and_motion": "O 74%, Ge 18%"}, {"frequency_cm-1": 480, "symmetry": "E", "area_percent_of_strongest": "<1", "kinetic_energy_and_motion": "O 52%, Ti 34%"}, {"frequency_cm-1": 506, "symmetry": "B2", "area_percent_of_strongest": "<1", "kinetic_energy_and_motion": "O 74%, Ge 26%"}, {"frequency_cm-1": 509, "symmetry": "A1", "area_percent_of_strongest": 39, "kinetic_energy_and_motion": "O 77%, Ge 22%"}, {"frequency_cm-1": 710, "symmetry": "B1", "area_percent_of_strongest": 30, "kinetic_energy_and_motion": "O 85%; stretches Ge–O"}, {"frequency_cm-1": 741, "symmetry": "E", "area_percent_of_strongest": 12, "kinetic_energy_and_motion": "O 87%; stretches Ge–O"}, {"frequency_cm-1": 743, "symmetry": "E", "area_percent_of_strongest": 4, "kinetic_energy_and_motion": "O 91%; stretches Ge–O"}, {"frequency_cm-1": 787, "symmetry": "E", "area_percent_of_strongest": 6, "kinetic_energy_and_motion": "O 83%, Ge 17%; stretches Ge–O"}, {"frequency_cm-1": 790, "symmetry": "B2", "area_percent_of_strongest": 4, "kinetic_energy_and_motion": "O 81%, Ge 19%; stretches Ge–O"}, {"frequency_cm-1": 795, "symmetry": "A1", "area_percent_of_strongest": 16, "kinetic_energy_and_motion": "O 85%; stretches Ge–O"}, {"frequency_cm-1": 813, "symmetry": "B2", "area_percent_of_strongest": 6, "kinetic_energy_and_motion": "O 95%; stretches Ge–O"}, {"frequency_cm-1": 857, "symmetry": "A1", "area_percent_of_strongest": 88, "kinetic_energy_and_motion": "O 81%, Ti 17%; stretches Ti–O"}, {"frequency_cm-1": 879, "symmetry": "E", "area_percent_of_strongest": 1, "kinetic_energy_and_motion": "O 94%; stretches Ge–O"}, {"frequency_cm-1": 900, "symmetry": "A1", "area_percent_of_strongest": 18, "kinetic_energy_and_motion": "O 86%; stretches Ti–O and Ge–O"}], "optical_modes_by_where_symmetry_allows_them": {"Raman": "6B1 + 10B2", "Raman and infrared": "11A1 + 20E", "neither Raman nor infrared": "8A2"}, "mean_electronic_permittivity": 3.28}, "structure": {"cell": {"a": 8.762, "c": 5.365}, "sites": [["Ba", "4c", 0.172, 0.672, 0], ["Ti", "2a", 0, 0, 0.4425], ["Ge", "4c", 0.3681, 0.8681, 0.4784], ["O", "2a", 0, 0, 0.7568], ["O", "2b", 0.5, 0, 0.3414], ["O", "4c", 0.3729, 0.8729, 0.7972], ["O", "8d", 0.0806, 0.1985, 0.3296]], "relaxed_in": "r²SCAN", "starting_structure": "a measured one from the Crystallography Open Database"}, "ground_state": {"method": "r²SCAN", "program": "dft", "energy_above_hull_meV_per_atom": 9, "magnetic_order": "none"}, "notes_on_the_results": {"notes": ["Its lines under 50 cm⁻¹ aren't counted among the strongest, in the shares or in the efficiencies. They lie close to the laser's own line, and their areas go nearly as the inverse square of an unsure frequency. As calculated, and in percent of the strongest line above 50 cm⁻¹, those areas are 9 at 34 and 12 at 35 cm⁻¹.", "The line at 857 cm⁻¹ is 88% as strong as the strongest, so a small error could make them change places.", "For the three strongest lines above 50 cm⁻¹, the sites with at least 15% of the kinetic energy are: O3 (55%) and O4 (23%) in the E line at 226 cm⁻¹; O4 (48%), O1 (32%) and Ti (17%) in the A1 line at 857 cm⁻¹; O2 (54%), Ge (22%) and O4 (20%) in the A1 line at 509 cm⁻¹. An element's sites are numbered in the structure's order.", "Polar modes are given at their transverse frequencies, with only the Raman area that is scattered within about 15 cm⁻¹ of those. Their longitudinal and oblique waves scatter at other frequencies, up to 935 cm⁻¹, and are left out of the lines, the total and the shares.", "Its harmonic spectrum, by frozen waves, has a mode of 52i cm⁻¹ at A, so the crystal may distort at 0 K, and all of this is for the undistorted structure.", "The remaining notes are on the crystal's structure and ground state.", "The crystal's relaxation began in space group Cmm2 with 26 atoms in the primitive cell, and ended within 0.03 Å of the higher symmetry of space group P4bm."]}, "run_times": {"this_property": ["r²SCAN DFPT Γ-point phonons, permittivity and Born charges with their ground state (26 atoms, 24 k-points): 15 min on 16 vCPUs (Intel Xeon).", "r²SCAN DFPT Raman tensors and χ⁽²⁾ with their ground state (26 atoms, 12 k-points, 96-point k-mesh for the field's response in a reduced basis): 24 min on 16 vCPUs (AMD EPYC).", "Together these used 10 vCPU-hours."]}}